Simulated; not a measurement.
{"formula": "PbCu2(SeO3)3", "space_group": "P-1", "property": "magnetic ground state among collinear orders", "method": {"name": "r²SCAN", "program": "dft", "known_error": "On insulators without a U in our tests, it told rightly whether a magnet has a net moment or is an antiferromagnet in 124 of 135, missed measured ordered moments by 0.4 μB on average, and gave an order to 9 of 22 that really have none. Its competing phases and elements may have used any of our builds. Put on one zero, their energies agreed within 0.13 meV per atom in nine of ten, but about one magnetic run in fifty ended in another state."}, "notes": ["The moments are spins alone, and a site's is that within a sphere whose radius is about 0.4 of its atom's shortest bond.", "A label such as Cu1 counts that element's sites, in the structure's order.", "The values with spin–orbit coupling rest on a further run, with no atom moved and the spins started along c. All the others leave it out."], "caution": "Some of these results are doubtful; see the notes after them.", "values": {"magnetic_order": "antiferromagnetic", "kind_of_order_is_decided_in_this_method": true, "net_moment_μB_per_formula_unit": 0.0, "site_moments_μB": {"Cu1": [0.66, -0.66], "Cu2": [0.67, -0.67], "Cu3": [0.65, -0.65], "Cu4": [0.67, -0.67], "O3": [0.06, -0.06], "O5": [0.04, -0.04], "O7": [0.06, -0.06], "O8": [0.05, -0.05], "O9": [0.06, -0.06], "O10": [0.05, -0.05], "O11": [0.07, -0.07], "O12": [0.05, -0.05], "O13": [0.06, -0.06], "O14": [0.07, -0.07], "O15": [0.06, -0.06], "O16": [0.06, -0.06]}, "with_spin_orbit": {"sizes_of_spin_moments_μB": {"Cu": 0.66}}, "without_it_on_the_same_k_points": {"sizes_of_spin_moments_μB": {"Cu": 0.66}}, "list_of_orders": [{"order": "the ground state's order (spins opposed in all of the Cu1–Cu2 pairs at 3.03 Å, none at 3.91 Å, none of the Cu1–Cu4 pairs at 4.06 Å and all of the Cu4–Cu4 pairs at 4.91 Å)", "energy_meV_per_magnetic_atom": -12.4}, {"order": "spins opposed in all of the Cu1–Cu2 pairs at 3.03 Å, none at 3.91 Å, all of the Cu1–Cu4 pairs at 4.06 Å and none of the Cu4–Cu4 pairs at 4.91 Å", "energy_meV_per_magnetic_atom": -11.9}, {"order": "spins opposed in all of the Cu1–Cu2 pairs at 3.03 Å, none at 3.91 Å, none of the Cu1–Cu4 pairs at 4.06 Å and none of the Cu4–Cu4 pairs at 4.91 Å", "energy_meV_per_magnetic_atom": -11.5}, {"order": "parallel spins", "energy_meV_per_magnetic_atom": 0}]}, "structure": {"cell": {"a": 7.818, "b": 9.213, "c": 12.584, "alpha": 82.52, "beta": 73.04, "gamma": 89.8}, "sites": [["Pb", "2i", 0.0547, 0.1399, 0.3428], ["Pb", "2i", 0.1229, 0.6564, 0.3476], ["Cu", "2i", 0.1662, 0.24, 0.0137], ["Cu", "2i", 0.2244, 0.8319, 0.9619], ["Cu", "2i", 0.3779, 0.8311, 0.6969], ["Cu", "2i", 0.4427, 0.4396, 0.7032], ["Se", "2i", 0.0837, 0.5514, 0.8264], ["Se", "2i", 0.1268, 0.1071, 0.8037], ["Se", "2i", 0.3236, 0.3711, 0.4942], ["Se", "2i", 0.3629, 0.9048, 0.4462], ["Se", "2i", 0.4327, 0.8779, 0.1291], ["Se", "2i", 0.4471, 0.3697, 0.1291], ["O", "2i", 0.0151, 0.1673, 0.9297], ["O", "2i", 0.0386, 0.8962, 0.258], ["O", "2i", 0.0423, 0.6422, 0.9394], ["O", "2i", 0.1209, 0.3439, 0.4757], ["O", "2i", 0.132, 0.9224, 0.8399], ["O", "2i", 0.1519, 0.858, 0.4474], ["O", "2i", 0.1804, 0.6857, 0.7149], ["O", "2i", 0.249, 0.2794, 0.1405], ["O", "2i", 0.2595, 0.3808, 0.6351], ["O", "2i", 0.265, 0.4571, 0.8436], ["O", "2i", 0.3004, 0.9518, 0.5815], ["O", "2i", 0.3459, 0.1058, 0.9499], ["O", "2i", 0.3437, 0.752, 0.0688], ["O", "2i", 0.3671, 0.5558, 0.4394], ["O", "2i", 0.3825, 0.0737, 0.3671], ["O", "2i", 0.3865, 0.4322, 0.2547], ["O", "2i", 0.4259, 0.7769, 0.8393], ["O", "2i", 0.4366, 0.771, 0.2488]], "relaxed_in": "r²SCAN", "starting_structure": "a calculated one from the Materials Project"}, "ground_state": {"method": "r²SCAN", "program": "dft", "energy_above_hull_meV_per_atom": 0}, "notes_on_the_results": {"notes": ["By their coarse meshes of k-points, the list's energies can be several meV off.", "Spins are opposed in all of the Cu1–Cu2 pairs at 3.04 Å and in all of the Cu2–Cu3 pairs at 3.20 Å.", "This is the lowest state found from 48 collinear starts. The list's distances and energies, per Cu, are from rougher runs with fewer k-points, on the structure relaxed from parallel spins. With the two compared states relaxed and with the full k-points, this state lies 13.1 meV per Cu below parallel spins. The list leaves out further states, from −11.2 up.", "Without a U, the gap in r²SCAN of a compound with moments on an open d shell can be several times too narrow."]}}